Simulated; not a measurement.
{"formula": "CsZnVCl6", "space_group": "C2", "property": "magnetic ground state among collinear orders", "method": {"name": "r²SCAN+U+rVV10 (U = 1 eV on V)", "program": "dft", "known_error": "On oxides and halides with a U in our tests, it told rightly whether a magnet has a net moment or is an antiferromagnet in 158 of 184, missed measured ordered moments by 0.3 μB on average, and gave an order to 10 of 11 that really have none. Its competing phases and elements may have used any of our builds. Put on one zero, their energies agreed within 0.13 meV per atom in nine of ten, but about one magnetic run in fifty ended in another state."}, "notes": ["The moments are spins alone, and a site's is that within a sphere whose radius is about 0.4 of its atom's shortest bond.", "In our tests on five chlorides and bromides, the gap in r²SCAN with a U was up to 1.5 eV too narrow.", "With a U, an order of the d orbitals can distort a crystal far more than it really does."], "caution": "Some of these results are doubtful; see the notes after them.", "values": {"magnetic_order": "antiferromagnetic", "kind_of_order_is_decided_in_this_method": true, "net_moment_μB_per_formula_unit": 0.0, "site_moments_μB": {"V": [1.74, -1.74]}, "list_of_orders": [{"order": "the ground state's order (spins opposed in half of the V–V pairs at 6.26 Å, all at 6.29 Å and all at 7.78 Å)", "energy_meV_per_magnetic_atom": -0.6}, {"order": "spins opposed in half of the V–V pairs at 6.26 Å, all at 6.29 Å and none at 7.78 Å", "energy_meV_per_magnetic_atom": -0.6}, {"order": "spins opposed in all of the V–V pairs at 6.26 Å, none at 6.29 Å and all at 7.78 Å", "energy_meV_per_magnetic_atom": -0.3}, {"order": "spins opposed in all of the V–V pairs at 6.26 Å, none at 6.29 Å and none at 7.78 Å", "energy_meV_per_magnetic_atom": -0.3}, {"order": "parallel spins", "energy_meV_per_magnetic_atom": 0}]}, "structure": {"cell": {"a": 6.295, "b": 10.832, "c": 7.776, "beta": 90.59}, "sites": [["Cs", "2a", 0, 0, 0], ["Zn", "2b", 0, 0.3309, 0.5], ["V", "2b", 0, 0.6671, 0.5], ["Cl", "4c", 0.1252, 0.5015, 0.6798], ["Cl", "4c", 0.1786, 0.8114, 0.6786], ["Cl", "4c", 0.1883, 0.1801, 0.6759]], "relaxed_in": "r²SCAN+U+rVV10 (U = 1 eV on V)", "starting_structure": "a calculated one from the Alexandria database"}, "ground_state": {"method": "r²SCAN+U+rVV10", "program": "dft", "energy_above_hull_meV_per_atom": 46}, "notes_on_the_results": {"notes": ["By their coarse meshes of k-points, the list's energies can be several meV off.", "The lowest orders that were compared lie within 1 meV per magnetic atom of each other, so in this method the crystal would order only below about 10 K, if at all, unless other pairs of spins couple more strongly.", "The crystal's relaxation began in space group P312 with 9 atoms in the primitive cell, and didn't keep that symmetry.", "Spins are opposed in half of the V–V pairs at 6.26 Å and in all at 6.29 Å. The spins form alternating (−1 1 1) layers, 4.5 Å apart. With its spins parallel, the net moment is 2.00 μB per formula unit, which counts the spin outside the spheres too.", "This is the lowest state found from seven collinear starts. The list's distances and energies, per V, are from rougher runs with fewer k-points, on the structure relaxed from parallel spins. With the full k-points, and relaxed only where that promised a gain, this state lies 0.6 meV per V below parallel spins. Relaxing this order promised next to no gain, so its structure is the one to which the parallel start relaxed. The list leaves out further states, from 0.0 up.", "The electrons with a U may settle in several states, and this is the lowest that a search found in this cell. The orbitals with a U have less symmetry than the starting structure, and the atoms were free to follow. A run that starts from free atoms' orbitals, with high parallel spins, ends instead in a metal. That lies 42 meV per atom above the lowest state that a search of the orbitals finds, with both on a starting guess that a learned potential had relaxed and DFT hadn't."]}}